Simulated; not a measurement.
{"material": "amorphous Sb₂₁Se₆₉S₁₀", "family": "infrared chalcogenide glasses", "design": {"base": "Se", "second": "Sb", "second_percent": 21, "third": "S", "third_percent": 10, "fourth": null, "fourth_percent": 0}, "nominal_atomic_percent": {"S": 10.0, "Sb": 21.0, "Se": 69.0}, "method": "One cell of this glass. A learned potential (a NEP) made a melt of about 100 atoms at 1400 K. The DFT code then cooled it on r²SCAN+rVV10's own forces, from 1200 to 300 K at 14 K/ps under 0.3 GPa, at Γ, with large-core PAW datasets, a cutoff of 300 eV, a smearing of 0.15 eV, steps of 7 fs and a loose convergence of the electrons. It then relaxed the atoms and the volume at 0 K, with its usual datasets. One cell's values scatter about the glass's. The load was chosen to bring six trial glasses near their measured densities when a learned potential cooled them. So fast a quench leaves more disorder than a real glass has, and the composition may really crystallise or unmix. The DFT code calculated the cells in r²SCAN+rVV10 at Γ, without spin. A cell counts as relaxed if no force is over 0.15 eV/Å. A learned potential proposes how the ions follow a strain or a field, and directions in which it slides are pinned. That can leave one cell's modulus a fifth too high. The moduli are Voigt's averages, an upper bound. Neighbours are counted within 0.4 Å of the sum of their covalent radii but not across four-membered rings, and their means are over the atoms. The mean bond length averages each kind of bond's median. The formation energy is from the elements' crystals, in the same build and at the same cutoff but on their own k-meshes, with no correction. The electrons' responses are plain r²SCAN's. ε∞ and the Born charges are by perturbation theory, on a shifted 2×2×2 mesh. The spectrum is the DFT code's, of independent electrons on a 2×2×2 mesh, with the empty bands raised by HSE06's shift. Tauc's line is fitted where α is 100,000 to 400,000 per cm. The index is at 1550 nm, from that spectrum alone. The index leaves out the defects' absorption, below the Tauc gap or under 0.25 eV in r²SCAN. From that cut up to the foot of the range of Tauc's fit, or to 0.2 eV above the cut if that is higher, ε₂ is capped by a curve of Tauc's form, (1 − cut/E)², which is scaled to meet the spectrum there, so that ε₂ falls to zero with no step. That shape is a choice. The cut, and the share of ε₂ that the cap keeps, are the whole glass's. A nearly gapless cell's index can be a fifth from the others'.", "check_against_measurements": "None of these values has been checked against measurements.", "atoms_in_the_cell": {"S": 10, "Sb": 22, "Se": 71}, "density_g_per_cm3": 4.449, "youngs_modulus_gpa": null, "mean_coordination": 2.291, "mean_bond_length_angstrom": 2.49, "formation_energy_ev_per_atom": -0.044, "static_dielectric_constant": 12.543, "refractive_index": 2.81, "tauc_gap_ev": 1.42, "bulk_modulus_gpa": null, "shear_modulus_gpa": null, "electronic_dielectric_constant": 8.169, "hse06_gap_between_levels_at_gamma_ev": 1.248, "failures": [], "structure_relaxed_by_dft": {"cubic_cell_side_angstrom": 14.755, "positions_angstrom": {"S": [[11.869, 8.171, 0.198], [7.139, 10.401, 5.712], [2.263, 4.434, 3.194], [3.066, 6.522, 8.668], [0.774, 8.244, 10.97], [7.461, 1.421, 10.988], [5.235, 8.471, 13.945], [1.009, 9.494, 9.304], [3.805, 14.652, 11.282], [11.966, 7.43, 4.92]], "Sb": [[4.277, 4.207, 0.482], [2.554, 12.598, 11.67], [3.95, 6.934, 12.543], [14.301, 2.636, 9.907], [7.55, 2.047, 7.136], [8.671, 5.56, 4.128], [11.054, 0.249, 6.083], [6.859, 6.848, 0.111], [3.031, 0.622, 9.083], [9.367, 11.941, 7.818], [11.772, 11.828, 13.393], [2.909, 10.631, 3.067], [13.009, 0.809, 13.739], [10.866, 5.211, 13.059], [10.016, 13.961, 1.561], [3.135, 5.544, 5.278], [14.116, 12.136, 6.659], [12.127, 10.362, 9.996], [10.943, 9.731, 4.767], [14.058, 4.562, 4.638], [10.841, 3.453, 9.251], [13.449, 12.207, 2.188]], "Se": [[2.13, 9.062, 12.472], [7.766, 8.142, 8.496], [4.033, 10.964, 10.183], [11.504, 12.713, 9.091], [13.834, 9.195, 8.284], [1.71, 8.604, 4.13], [13.789, 1.846, 1.226], [13.884, 11.428, 11.443], [8.735, 6.273, 11.941], [5.232, 11.51, 5.977], [1.061, 2.761, 4.004], [2.107, 2.909, 9.991], [6.858, 0.988, 0.888], [13.458, 10.617, 4.621], [0.754, 13.969, 9.079], [6.102, 3.963, 5.592], [5.495, 5.792, 2.115], [7.706, 13.202, 13.016], [10.331, 2.628, 1.395], [5.165, 9.349, 2.722], [4.032, 12.201, 13.79], [1.915, 11.502, 6.491], [6.079, 14.599, 2.831], [10.536, 0.193, 13.913], [7.279, 12.581, 2.978], [1.936, 1.864, 13.591], [9.276, 1.562, 4.612], [5.666, 13.204, 7.541], [8.64, 4.222, 8.058], [0.455, 3.306, 14.737], [10.494, 6.164, 5.957], [14.136, 1.734, 7.468], [12.198, 14.396, 2.907], [10.754, 3.127, 3.677], [9.601, 8.401, 11.455], [6.303, 11.008, 1.503], [12.657, 3.323, 6.514], [5.958, 4.881, 13.299], [6.773, 8.33, 6.38], [14.278, 0.209, 10.849], [10.58, 11.471, 1.15], [8.515, 7.932, 2.983], [2.65, 13.378, 0.527], [12.943, 9.491, 13.515], [12.658, 6.086, 11.395], [0.062, 14.243, 5.237], [1.479, 10.209, 0.88], [5.998, 1.629, 9.326], [9.64, 0.519, 8.236], [9.851, 6.224, 1.955], [3.338, 0.877, 0.466], [9.904, 12.746, 5.4], [5.991, 12.06, 9.588], [0.794, 5.693, 6.394], [5.962, 7.897, 9.979], [7.973, 2.993, 1.376], [10.371, 3.026, 11.817], [10.47, 9.565, 7.3], [0.884, 13.313, 3.243], [1.577, 6.039, 10.161], [5.044, 5.808, 9.345], [9.012, 9.77, 13.261], [2.446, 5.809, 14.325], [7.058, 11.006, 12.606], [8.531, 14.263, 11.023], [3.964, 3.438, 6.508], [11.502, 6.015, 9.377], [13.224, 8.055, 2.014], [0.607, 8.008, 1.107], [13.916, 13.163, 14.296], [2.221, 9.188, 6.385]]}}, "notes_on_the_results": {"why_null": "Values of youngs_modulus_gpa, bulk_modulus_gpa and shear_modulus_gpa that aren't known to be sound are left out."}, "run_times": ["melt and quench on a learned NEP in LAMMPS, and an anneal on PET-MAD-S 1.6, of which only 4 hot melts are used here, 6 runs (97 to 103 atoms): 668 to 1,848 s each on 4 vCPUs (AMD EPYC, Intel Xeon).", "r²SCAN+rVV10 dynamics in the DFT code, for one of a quench's four stages, 16 runs (97 to 103 atoms): 249 to 355 s each on one H100.", "r²SCAN+rVV10 relaxation, 4 runs (97 to 103 atoms): 328 to 483 s each on 8 vCPUs (Intel Xeon).", "r²SCAN optical spectrum and HSE06 levels in the DFT code, 4 runs (97 to 103 atoms): 128 to 421 s each on 16 vCPUs (AMD EPYC, Intel Xeon).", "r²SCAN+rVV10 elastic constants in the DFT code, with the ions' moves proposed by the learned potential PET-MAD-S 1.6, 4 runs (97 to 103 atoms): 281 to 602 s each on 16 vCPUs (AMD EPYC, Intel Xeon).", "r²SCAN response to a field in the DFT code, 4 runs (97 to 103 atoms): 20 to 24 s each on one H100.", "r²SCAN+rVV10 force constants in the DFT code, along moves proposed by the learned potential PET-MAD-S 1.6, 4 runs (97 to 103 atoms): 207 to 395 s each on 16 vCPUs (AMD EPYC, Intel Xeon)."]}